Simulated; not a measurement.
{"formula": "K2ZrWN4", "space_group": "I-4", "property": "relaxed structure and formation energy", "method": {"name": "r²SCAN", "program": "dft", "known_error": "On compounds other than oxides and halides in our tests, it missed measured formation enthalpies by 0.06 eV per atom and volumes by 1.6% on average. Its competing phases and elements may have used any of our builds. Put on one zero, their energies agreed within 0.13 meV per atom in nine of ten, but about one magnetic run in fifty ended in another state."}, "notes": ["A learned potential took the relaxation's first steps, and DFT finished it. No distortion of lower symmetry was looked for, except any that an order of spins or orbitals brings, so the crystal may be unstable against one.", "The values with spin–orbit coupling rest on a further run, with no atom moved. All the others leave it out.", "The hull is built from a list of measured and predicted phases of these elements, in the same method. Most of those were relaxed by a learned potential and then loosely by DFT, which in a few left the potential's cell as it was.", "In our tests the cohesive energies of 22 transition metals missed by 0.4 eV per atom on average, and a compound carries its elements' errors in proportion.", "A label such as K1 counts that element's sites, in the structure's order.", "The formation energy is relative to bcc K, ω-Zr (lower in r²SCAN than its usual form), bcc W and N₂ molecules.", "Our list of phases has no other structure of this formula, so none was compared.", "The gap in r²SCAN is typically 20 to 30% too narrow, by our tests."], "structure": {"cell": {"a": 5.867, "c": 8.661}, "sites": [["K", "2a", 0, 0, 0], ["K", "2c", 0, 0.5, 0.25], ["Zr", "2b", 0, 0, 0.5], ["W", "2d", 0, 0.5, 0.75], ["N", "8g", 0.1212, 0.2665, 0.6296]], "relaxed_in": "r²SCAN", "before_relaxation": {"source": "a calculated one from the Open Quantum Materials Database", "space_group": "I-4", "cell": {"a": 5.855, "c": 8.76}, "sites": [["K", "2a", 0, 0, 0], ["K", "2c", 0, 0.5, 0.25], ["Zr", "2b", 0, 0, 0.5], ["W", "2d", 0, 0.5, 0.75], ["N", "8g", 0.1257, 0.2663, 0.6295]]}}, "values": {"formation_energy_eV_per_atom": -0.987, "energy_above_hull_meV_per_atom": 0, "cohesive_energy_eV_per_atom": 5.3, "band_gap_eV": 2.84, "gap_is_direct": false, "least_direct_gap_eV": 2.9, "density_g_per_cm3": 4.56, "volume_Å3_per_atom": 18.63, "magnetic_order": "none", "formation_energy_with_spin_orbit_eV_per_atom": -0.98, "band_gap_with_spin_orbit_eV": 2.83, "least_direct_gap_with_spin_orbit_eV": 2.89, "dimensions_of_bonding": 3, "is_polar": false, "nearest_neighbours_Å": {"W–N": 1.86, "Zr–N": 2.05, "K–N": 2.84}, "neighbours": {"K1": "8 N (4 at 2.84 and 4 at 3.64 Å), 4 K at 3.65 Å and 4 W at 3.65 Å [4 more N at 4.05 Å]", "K2": "8 N (4 at 2.91 and 4 at 3.63 Å), 4 K at 3.65 Å and 4 Zr at 3.65 Å [4 more N at 4.10 Å]", "Zr": "4 N at 2.05 Å, 4 K at 3.65 Å and 4 W at 3.65 Å [ZrN₄ tetrahedron, angles 107 to 114°]", "W": "4 N at 1.86 Å, 4 K at 3.65 Å and 4 Zr at 3.65 Å [WN₄ tetrahedron]", "N": "1 W at 1.86 Å, 1 Zr at 2.05 Å (W–N–Zr 137°) and 4 K (2 at 2.84 to 2.91 and 2 at 3.63 to 3.64 Å)"}, "lowest_mixture_of_other_formulas": [{"formula": "K15W7N19", "space_group": "P-1", "share_of_atoms": 0.569, "formation_energy_eV_per_atom": -0.636, "structure_is_from": "the Materials Project"}, {"formula": "Zr3N4", "space_group": "Pnma", "share_of_atoms": 0.292, "formation_energy_eV_per_atom": -1.806, "structure_is_from": "the Materials Project"}, {"formula": "K3W2N5", "space_group": "I4_1", "share_of_atoms": 0.139, "formation_energy_eV_per_atom": -0.634, "structure_is_from": "the Materials Project"}], "energy_above_that_mixture_meV_per_atom": -9}, "notes_on_the_results": {"notes": ["Through its 4 N, Zr shares corners with 4 W. Through its 4 N, W shares corners with 4 Zr. That count leaves out K.", "The relaxed crystal is itself among the listed phases, one from OQMD.", "No moments survive from a start with parallel spins.", "The band gap is indirect, from Γ to a point near k = (0, 0, 0.4). At their nearest, the two edges' k-points lie 0.29 Å⁻¹ apart. The least direct gap lies at Γ. Here k is in the reciprocal axes of the conventional cell."]}, "run_times": {"relaxation_and_ground_state": ["The learned potential PET-MAD, first guess at the structure, which DFT may not use (8 atoms): 11 s on 4 vCPUs (Intel Xeon).", "r²SCAN single point, 3 runs (8 atoms): from 7 s (4×4×4 k-mesh) to 10 s (245 k-points) on 4 vCPUs (AMD EPYC), summing to 26 s.", "r²SCAN relaxation (8 atoms, 4×4×4 k-mesh, 5 steps): 10 s on 4 vCPUs (AMD EPYC).", "r²SCAN single point with band energies, 2 runs (8 atoms, 4×4×4 k-mesh): 8 s (bands at 14 k-points) and 12 s (bands at 76 k-points) on 4 vCPUs (AMD EPYC).", "r²SCAN+SOC single point with band energies (8 atoms, 4×4×4 k-mesh, bands at 11 k-points): 15 s on 4 vCPUs (AMD EPYC).", "Together these used 5.5 vCPU-minutes."]}}